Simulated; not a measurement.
{"formula": "Ba2CeZrS6", "space_group": "P2_1/c", "property": "electric field gradients and quadrupole couplings", "method": {"name": "r²SCAN+rVV10", "program": "dft", "known_error": "In our tests on 74 crystals, 83 quadrupole couplings of various elements lay typically 10% from the measured ones, and within 25% four times in five, though small ones can be far off."}, "notes": ["The gradients are for atoms at rest. Vzz is the tensor's principal value of largest size. A coupling is the size of eQVzz/h, for the isotope's tabulated quadrupole moment Q (Stone, IAEA, INDC(NDS)-0833, 2021). A site's number counts its element's sites in the structure's order.", "Spin–orbit coupling is left out, which can move the gradients at and beside Ce. In our tests it moved some heavy elements' by next to nothing, and Bi's in Bi₂Se₃ by over half.", "The remaining notes are on the crystal's structure and ground state.", "r²SCAN leaves the 4f electron of trivalent Ce at the Fermi level, which can make an insulator a metal. A partly filled 4f shell has several states in r²SCAN, and a calculation can end in one that is up to 0.1 eV per atom above the lowest.", "The gap in r²SCAN+rVV10 is typically 20 to 30% too narrow, by our tests."], "caution": "Some of these results are doubtful; see the notes after them.", "structure": {"cell": {"a": 7.111, "b": 7.325, "c": 12.414, "beta": 124.71}, "sites": [["Ba", "4e", 0.265, 0.0582, 0.7504], ["Ce", "2a", 0, 0, 0], ["Zr", "2d", 0.5, 0, 0.5], ["S", "4e", 0.18, 0.0128, 0.2569], ["S", "4e", 0.2506, 0.6981, 0.0402], ["S", "4e", 0.344, 0.2112, 0.0404]], "relaxed_in": "r²SCAN+rVV10", "starting_structure": "a calculated one from the Alexandria database"}, "values": {"sites": {"Ba": {"Vzz_1e21_V_per_m2": -4.13, "asymmetry": 0.67, "isotope": "137Ba", "quadrupole_coupling_size_MHz": 23.6, "highest_NQR_line_MHz": 12.6}, "Ce": {"Vzz_1e21_V_per_m2": 1.53, "asymmetry": 0.38}, "Zr": {"Vzz_1e21_V_per_m2": 1.22, "asymmetry": 0.29, "isotope": "91Zr", "quadrupole_coupling_size_MHz": 5.18, "highest_NQR_line_MHz": 1.53}, "S1": {"Vzz_1e21_V_per_m2": -0.3, "asymmetry": 0.87, "Vzz_axis": "at 86° to its shortest bond (to Zr)", "isotope": "33S", "quadrupole_coupling_size_MHz": 0.507, "highest_NQR_line_MHz": 0.284}, "S2": {"Vzz_1e21_V_per_m2": -1.3, "asymmetry": 0.66, "Vzz_axis": "at 74° to its shortest bond (to Zr)", "isotope": "33S", "quadrupole_coupling_size_MHz": 2.19, "highest_NQR_line_MHz": 1.17}, "S3": {"Vzz_1e21_V_per_m2": -1.38, "asymmetry": 0.42, "Vzz_axis": "at 89° to its shortest bond (to Zr)", "isotope": "33S", "quadrupole_coupling_size_MHz": 2.32, "highest_NQR_line_MHz": 1.2}}}, "ground_state": {"method": "r²SCAN+rVV10", "program": "dft", "energy_above_hull_meV_per_atom": 10, "magnetic_order": "none"}, "notes_on_the_results": {"notes": ["By Löwdin's projections, S1's p orbital along the axis of Vzz holds 1.59 electrons, and the two across it 1.56 each on average; S2's p orbital along the axis of Vzz holds 1.61 electrons, and the two across it 1.55 each on average; S3's p orbital along the axis of Vzz holds 1.60 electrons, and the two across it 1.56 each on average. These counts move charge from anions to cations, so they compare only between sites with like neighbours, and to about 0.03 electron. In our tests an imbalance of under 0.2 electron followed the gradient poorly.", "Where the asymmetry is near 1, Vzz's sign and axis say little.", "The remaining notes are on the crystal's structure and ground state.", "Its Ce comes out tetravalent, with no moment, which is doubtful in a compound without N, O, F or Cl: in our tests Ce was trivalent in all 30 such compounds that had a gap and a measured structure, though most of their formulas ask for that. So the real crystal, if it exists, may have moments on Ce, and then a narrower gap or none, whatever the method's usual error."]}, "run_times": {"this_property": ["r²SCAN+rVV10 single point with electric field gradients (20 atoms, 72 k-points): 22 s on 16 vCPUs (Intel Xeon).", "r²SCAN+rVV10 single point (20 atoms, 72 k-points): 38 s on 16 vCPUs (Intel Xeon).", "Together these used 16 vCPU-minutes."]}}